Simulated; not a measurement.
{"formula": "LaTaO4", "space_group": "Cmc2_1", "property": "band gap under pressure", "method": {"name": "r²SCAN, from cells of slightly less and more volume with the shape and atoms relaxed, at 0 K", "program": "dft", "known_error": "In our tests of r²SCAN on nine mostly stiff crystals without moments, the gap's dE/d ln V was on average 1.0 eV from the measured one and its dE/dP 7 meV per GPa, though a soft crystal's error per GPa can be many times that."}, "notes": ["The slopes leave out spin–orbit coupling, which can change them.", "The remaining notes are on the crystal's structure and ground state.", "In a wide-gap oxide of Ti, V, Nb, Ta, Mo or W, the gap in r²SCAN is typically 0 to 15% below the measured edge of absorption, by our tests."], "values": {"gap_slope_with_pressure_meV_per_GPa": -17.7, "gap_slope_with_log_volume_eV": 2.24, "least_direct_gap_slope_with_log_volume_eV": 5.78, "hydrostatic_bulk_modulus_GPa": 127}, "structure": {"cell": {"a": 3.952, "b": 14.714, "c": 5.648}, "sites": [["La", "4a", 0, 0.1712, 0], ["Ta", "4a", 0, 0.4149, 0.047], ["O", "4a", 0, 0.0865, 0.5798], ["O", "4a", 0, 0.301, 0.2534], ["O", "4a", 0, 0.3368, 0.78], ["O", "4a", 0, 0.4693, 0.3898]], "relaxed_in": "r²SCAN", "starting_structure": "a measured one from the Crystallography Open Database"}, "ground_state": {"method": "r²SCAN", "program": "dft", "energy_above_hull_meV_per_atom": 0, "band_gap_eV": 3.88, "band_gap_with_spin_orbit_eV": 3.83, "magnetic_order": "none"}, "notes_on_the_results": {"notes": ["With 2% less and more volume (steps of 0.02 in ln V), and the shape and atoms relaxed, the pressure changes by +2.67 and −2.40 GPa, which is a bulk modulus of 127 GPa. Each 1% of volume changes a by 0.12%, b by 0.64% and c by 0.23%.", "The r²SCAN gap changes by −45 meV when squeezed and by +45 meV when stretched, so dE/d ln V is 2.24 eV and dE/dP is −17.7 meV per GPa.", "The least direct gap changes by −113 meV when squeezed and by +118 meV when stretched, so its dE/d ln V is 5.78 eV and its dE/dP is −45.6 meV per GPa."]}, "run_times": {"this_property": ["r²SCAN relaxation in a fixed cell, 6 runs (12 atoms, 240 k-points): from 18 s (5 steps) to 59 s (8 steps) on 16 vCPUs, summing to 3.6 min.", "r²SCAN single point with band energies, 3 runs (12 atoms, bands at 66 k-points): from 34 s (60 k-points) to 37 s (48 k-points) on 4 vCPUs (AMD EPYC), summing to 1.8 min.", "Together these used 64 vCPU-minutes."]}}